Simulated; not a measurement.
{"material": "amorphous SiO₂/largely crystalline HfO₂ with an oxide layer of 75% Zr and 25% Gd", "family": "dipole layers between amorphous silica and largely crystalline hafnia", "design": {"dopant": "Gd", "codopant": "Zr", "share": 75}, "added_cations_1e14_per_cm2": {"Gd": 1.81, "Zr": 5.44}, "method": "Learned potentials made this structure. NEP89 quenched the two films, and PET-MAD relaxed them, and then, with every mass set to 25 u, melted the middle of the stack at 5000 K, held it at 3200 K for 4.5 ps, cooled it to 1400 K in 9 ps and then to 100 K, and relaxed it. r²SCAN in VASP at 420 eV (PAW, Γ point, dipole correction) then relaxed it for up to 12 steps, towards 0.12 eV/Å. Atoms tagged 0 stayed where the potentials put them, and those tagged 2 moved as one body. A threshold shift is the vacuum step of a blank, which is the same stack with a layer of HfO₂, less this stack's. The learned potential is poor for open 4f shells, so it melted Y in place of Gd, and only the DFT relaxation tells the two apart. There Gd is trivalent, with its 4f electrons held in the core, so their levels are left out of the gap. Our DFT code has no PAW file of Eu, Gd or Yb with 4f in the core, so VASP calculated these cells. The undoped ones are our DFT code's.", "check_against_measurements": "This method missed its check: for six elements, differences between mean shifts were 0.32 V off, where 0.25 was allowed and predicting no change gives 0.44. That supports a large change's direction, and not its size. The other quantities are unchecked. Measured with Gd alone, in other stacks: about −0.35 V from a cap of unknown dose, though +0.11 V without the gate's silicon overlayer (Caraveo-Frescas et al., Applied Physics Letters, 2012). No measured shift was compared for Zr.", "limits": "There is no silicon channel, gate metal or fixed charge, and the layer was put at the interface by hand. The potentials have no explicit long-range electrostatics. PET-MAD's energies favour large dipoles more than r²SCAN's do, so it probably exaggerates differences between layers. The slab's free faces can set its gap. The melt's height is fixed by an assumed volume for each oxide, which the added thickness mostly repeats.", "note": "This is one small glass. Its step scatters from glass to glass by 0.6 to 1.2 V, depending on the layer, so only the mean of many is a prediction. A state's shares are of its weight inside VASP's PAW spheres, and another division would give other shares.", "zero_of_the_shifts": "The blank only adds HfO₂ to HfO₂, which should shift nothing, yet its vacuum step lies 0.26 ± 0.05 V from that of the stack with no layer, for an unknown cause. So the zero of these shifts is unsure by about that much, and those from the blank were mostly more negative than the measured ones. This layer's mean shift is negative from the blank and positive from the stack with no layer, so the calculation doesn't show which way it moves a threshold.", "threshold_shift_of_all_cells_V": {"mean": -0.094, "standard_error": 0.072, "cells": 128, "mean_from_the_stack_with_no_layer": 0.171}, "r2SCAN": {"vacuum_step_hafnia_less_silica_eV": -0.166, "slab_gap_eV": 3.538, "highest_filled_state_shares": {"O": 0.93, "Si": 0.0, "Hf": 0.06, "Zr": 0.0, "Gd": 0.0}, "lowest_empty_state_shares": {"O": 0.52, "Si": 0.47, "Hf": 0.0, "Zr": 0.0, "Gd": 0.0}, "threshold_shift_V": -1.186, "largest_force_left_eV_per_angstrom": 0.116, "dopants": {"Gd": {"effective_coordination_number": 4.5, "oxygen_bond_angstrom": 2.267, "share_of_its_oxygens_on_Si": 0.56, "share_of_its_oxygens_on_Hf": 0.22}, "Zr": {"effective_coordination_number": 5.28, "oxygen_bond_angstrom": 2.086, "share_of_its_oxygens_on_Si": 0.22, "share_of_its_oxygens_on_Hf": 0.59}}, "Si_O_Si_bridges": 42, "oxygens_on_one_Si": 11, "O_O_bonds": 0}, "structure_from_the_learned_potentials": {"cell_angstrom": [10.5, 10.5, 29.0], "elements": "O O O O Si O O Si O Si O Si O O O O O Si Si O O Si Si Si O Si O O O Si O O O Si Si O O O Si O Si O O Si O Si O O Si O O O O O Si O O O O O O Si O Si Si O O O Si O O Si O O Hf O O O O O Hf O Hf Hf O O O Hf Hf O Hf Hf O O Hf Hf O O O O O O O O O Hf O O Hf Hf O O O O O O O Hf O O O Hf Hf Hf O Hf Hf O O O Hf O O O Hf O O O Hf O Hf O Hf O O Zr O Zr O O Zr O Zr Gd O O O O O O Zr O O O Zr Gd O", "tags": "11101010110011101010101001111111010100000111000000000001100111001111000111221212221211212222211111112212122121221211212111211122221221122111212211111111111111111111111", "positions_angstrom": [[2.956, 5.461, 11.555], [7.842, 8.105, 9.872], [1.15, 2.808, 12.173], [5.884, 2.443, 5.503], [9.174, 1.218, 15.583], [0.564, 1.267, 5.418], [9.559, 1.647, 11.865], [8.22, 1.629, 8.303], [8.985, 5.993, 9.215], [3.982, 5.168, 10.357], [4.979, 0.571, 7.268], [3.121, 4.092, 7.686], [7.757, 10.25, 11.265], [0.724, 9.347, 9.814], [1.845, 7.869, 11.776], [8.508, 2.124, 5.263], [9.771, 8.596, 11.782], [9.2, 8.319, 5.88], [1.795, 9.052, 8.72], [8.0, 7.351, 5.274], [5.51, 1.05, 9.786], [5.835, 0.018, 8.521], [8.153, 8.682, 11.406], [1.862, 1.843, 8.78], [3.276, 1.653, 5.634], [4.508, 7.8, 9.031], [8.216, 1.946, 9.848], [3.12, 5.005, 8.993], [5.606, 3.439, 18.225], [1.635, 6.267, 12.098], [10.092, 3.821, 10.148], [0.281, 5.96, 11.276], [7.012, 6.582, 7.551], [9.457, 5.254, 10.61], [3.934, 6.487, 6.173], [3.195, 8.752, 9.374], [9.583, 1.3, 7.5], [5.411, 6.386, 5.478], [4.66, 1.943, 6.453], [0.157, 7.94, 5.231], [6.974, 6.236, 5.95], [1.215, 10.336, 12.303], [3.159, 1.89, 9.692], [0.125, 2.558, 10.969], [1.915, 0.639, 7.689], [9.534, 1.0, 5.896], [1.792, 3.168, 7.818], [2.84, 7.321, 5.314], [8.152, 7.243, 8.511], [7.395, 0.229, 8.115], [2.162, 9.77, 5.428], [4.149, 7.168, 7.614], [7.429, 4.682, 5.632], [3.195, 5.057, 6.398], [1.643, 8.293, 5.811], [5.495, 3.815, 14.262], [4.801, 6.605, 10.081], [9.048, 9.944, 5.629], [7.467, 2.858, 7.545], [7.563, 8.03, 12.739], [7.044, 2.16, 12.275], [8.009, 1.328, 11.351], [4.41, 3.12, 7.542], [1.981, 0.748, 6.043], [4.514, 2.12, 10.594], [0.634, 1.592, 9.751], [5.61, 8.957, 8.84], [4.281, 1.782, 12.127], [7.337, 3.072, 5.937], [9.196, 7.953, 7.483], [1.437, 8.235, 7.408], [0.784, 9.05, 11.482], [1.554, 6.031, 13.682], [0.522, 8.677, 20.094], [2.236, 0.571, 23.341], [0.484, 6.97, 23.765], [3.816, 5.801, 16.046], [2.24, 9.818, 21.757], [3.959, 3.456, 20.119], [5.737, 9.825, 21.753], [9.235, 0.572, 23.339], [5.737, 7.298, 21.954], [9.231, 9.908, 19.698], [5.736, 0.575, 23.338], [4.008, 8.764, 20.12], [7.844, 0.94, 16.487], [5.736, 2.048, 21.948], [1.734, 5.825, 15.658], [7.488, 8.412, 22.237], [7.487, 4.53, 23.71], [5.736, 5.825, 23.342], [0.488, 3.158, 22.239], [3.988, 4.529, 23.714], [0.465, 3.432, 20.067], [5.304, 4.349, 16.208], [0.674, 2.147, 18.247], [4.196, 2.716, 16.273], [5.871, 6.019, 17.713], [8.525, 5.67, 14.732], [9.144, 2.675, 14.743], [0.486, 4.528, 23.71], [9.237, 7.293, 21.944], [4.046, 0.748, 19.91], [7.49, 6.972, 23.764], [7.481, 8.662, 20.108], [7.487, 3.162, 22.236], [2.236, 7.291, 21.951], [7.651, 0.667, 19.397], [3.985, 8.41, 22.241], [9.208, 4.686, 19.618], [7.487, 9.78, 23.712], [0.485, 9.777, 23.708], [7.468, 3.408, 20.015], [2.237, 2.041, 21.95], [0.288, 0.677, 19.558], [5.4, 0.434, 14.75], [3.984, 6.97, 23.769], [5.707, 4.885, 19.662], [9.238, 2.044, 21.95], [7.274, 3.701, 16.433], [3.993, 5.977, 19.557], [2.233, 4.861, 19.606], [3.986, 3.161, 22.239], [5.679, 10.025, 19.67], [2.418, 1.563, 14.396], [2.316, 9.959, 19.605], [2.236, 5.821, 23.343], [5.736, 4.576, 21.755], [3.986, 1.721, 23.765], [3.988, 9.779, 23.714], [3.912, 2.136, 18.386], [7.485, 1.722, 23.763], [9.234, 9.821, 21.754], [2.281, 3.431, 18.198], [7.311, 2.228, 18.074], [9.237, 4.57, 21.753], [0.486, 1.719, 23.768], [7.478, 5.976, 19.802], [0.525, 7.428, 18.242], [0.643, 4.278, 16.05], [9.236, 5.824, 23.336], [9.24, 3.192, 18.111], [0.487, 8.407, 22.236], [2.239, 4.57, 21.758], [4.312, 8.578, 16.213], [3.991, 7.259, 17.668], [2.097, 6.096, 17.815], [5.884, 9.763, 16.263], [9.626, 0.1, 14.48], [8.321, 5.014, 11.698], [9.162, 4.519, 16.199], [5.792, 8.611, 18.225], [4.36, 1.96, 14.155], [8.786, 7.88, 14.541], [2.33, 0.882, 18.088], [10.442, 1.358, 16.594], [9.25, 8.572, 18.175], [9.066, 5.886, 17.803], [7.382, 8.347, 16.106], [0.407, 5.953, 19.692], [7.493, 7.395, 18.28], [0.384, 7.23, 16.123], [2.241, 8.554, 18.161], [5.576, 0.775, 17.857], [0.732, 1.313, 13.527], [7.581, 3.922, 13.371], [4.826, 3.778, 10.512]]}, "structure_after_r2SCAN": {"cell_angstrom": [10.5, 10.5, 29.0], "elements": "O O O O Si O O Si O Si O Si O O O O O Si Si O O Si Si Si O Si O O O Si O O O Si Si O O O Si O Si O O Si O Si O O Si O O O O O Si O O O O O O Si O Si Si O O O Si O O Si O O Hf O O O O O Hf O Hf Hf O O O Hf Hf O Hf Hf O O Hf Hf O O O O O O O O O Hf O O Hf Hf O O O O O O O Hf O O O Hf Hf Hf O Hf Hf O O O Hf O O O Hf O O O Hf O Hf O Hf O O Zr O Zr O O Zr O Zr Gd O O O O O O Zr O O O Zr Gd O", "tags": "11101010110011101010101001111111010100000111000000000001100111001111000111221212221211212222211111112212122121221211212111211122221221122111212211111111111111111111111", "positions_angstrom": [[2.969, 5.506, 11.523], [7.822, 8.089, 9.844], [1.132, 2.82, 12.241], [5.884, 2.443, 5.503], [8.934, 1.358, 15.282], [0.564, 1.267, 5.418], [9.525, 1.703, 11.862], [8.22, 1.629, 8.303], [9.03, 5.978, 9.086], [4.002, 5.19, 10.338], [4.979, 0.571, 7.268], [3.121, 4.092, 7.686], [7.799, 10.29, 11.149], [0.681, 9.327, 9.835], [1.81, 7.911, 11.803], [8.508, 2.124, 5.263], [9.699, 8.558, 11.801], [9.2, 8.319, 5.88], [1.758, 9.02, 8.748], [8.0, 7.351, 5.274], [5.531, 1.067, 9.762], [5.835, 0.018, 8.521], [8.095, 8.713, 11.348], [1.862, 1.843, 8.78], [3.276, 1.653, 5.634], [4.498, 7.806, 9.03], [8.243, 2.0, 9.823], [3.128, 5.011, 8.988], [5.391, 3.672, 17.908], [1.615, 6.291, 11.993], [10.172, 3.81, 10.118], [0.349, 6.034, 11.029], [7.012, 6.582, 7.551], [9.521, 5.264, 10.469], [3.934, 6.487, 6.173], [3.166, 8.724, 9.384], [9.583, 1.3, 7.5], [5.411, 6.386, 5.478], [4.66, 1.943, 6.453], [0.157, 7.94, 5.231], [6.974, 6.236, 5.95], [1.072, 10.355, 12.347], [3.2, 1.934, 9.614], [0.146, 2.559, 10.999], [1.915, 0.639, 7.689], [9.534, 1.0, 5.896], [1.792, 3.168, 7.818], [2.84, 7.321, 5.314], [8.152, 7.243, 8.511], [7.395, 0.229, 8.115], [2.162, 9.77, 5.428], [4.149, 7.168, 7.614], [7.429, 4.682, 5.632], [3.195, 5.057, 6.398], [1.643, 8.293, 5.811], [5.257, 4.048, 13.988], [4.827, 6.614, 10.068], [9.048, 9.944, 5.629], [7.467, 2.858, 7.545], [7.382, 8.113, 12.625], [6.942, 2.192, 12.127], [8.003, 1.369, 11.311], [4.41, 3.12, 7.542], [1.981, 0.748, 6.043], [4.538, 2.152, 10.53], [0.683, 1.568, 9.805], [5.588, 8.969, 8.84], [4.181, 1.798, 12.022], [7.337, 3.072, 5.937], [9.196, 7.953, 7.483], [1.437, 8.235, 7.408], [0.714, 9.062, 11.514], [1.373, 5.944, 13.533], [0.312, 8.992, 19.711], [2.016, 0.852, 22.941], [0.264, 7.251, 23.365], [3.576, 5.989, 15.775], [2.02, 10.099, 21.357], [3.741, 3.718, 19.76], [5.517, 10.106, 21.353], [9.015, 0.854, 22.939], [5.517, 7.58, 21.554], [9.0, 10.181, 19.307], [5.516, 0.856, 22.937], [3.755, 9.016, 19.716], [7.778, 1.09, 16.376], [5.516, 2.33, 21.547], [1.522, 5.886, 15.495], [7.268, 8.693, 21.837], [7.267, 4.811, 23.31], [5.516, 6.106, 22.942], [0.268, 3.439, 21.839], [3.768, 4.81, 23.314], [0.274, 3.702, 19.643], [5.094, 4.596, 15.92], [0.502, 2.459, 17.698], [3.992, 2.962, 15.989], [5.664, 6.243, 17.366], [8.364, 5.832, 14.442], [8.827, 2.817, 14.485], [0.267, 4.809, 23.31], [9.017, 7.574, 21.544], [3.824, 0.989, 19.553], [7.27, 7.253, 23.364], [7.272, 8.908, 19.726], [7.267, 3.443, 21.836], [2.017, 7.572, 21.551], [7.367, 0.909, 19.139], [3.765, 8.691, 21.841], [9.009, 4.911, 19.245], [7.267, 10.061, 23.312], [0.265, 10.058, 23.308], [7.267, 3.656, 19.638], [2.017, 2.322, 21.549], [-0.051, 0.973, 18.948], [5.447, 0.69, 14.522], [3.764, 7.252, 23.369], [5.493, 5.147, 19.298], [9.018, 2.325, 21.549], [7.027, 3.882, 16.113], [3.787, 6.22, 19.196], [2.013, 5.108, 19.257], [3.766, 3.442, 21.839], [5.461, 10.28, 19.307], [2.407, 1.459, 14.356], [2.094, 10.229, 19.214], [2.016, 6.102, 22.942], [5.516, 4.858, 21.355], [3.766, 2.002, 23.365], [3.768, 10.06, 23.314], [3.711, 2.385, 18.066], [7.266, 2.003, 23.362], [9.014, 10.102, 21.354], [2.127, 3.703, 17.836], [7.089, 2.45, 17.809], [9.018, 4.852, 21.353], [0.266, 2.0, 23.368], [7.262, 6.2, 19.473], [0.32, 7.698, 17.92], [0.417, 4.339, 15.963], [9.016, 6.105, 22.936], [9.019, 3.338, 17.753], [0.268, 8.688, 21.836], [2.019, 4.851, 21.358], [4.134, 8.777, 15.848], [3.77, 7.518, 17.357], [1.88, 6.358, 17.533], [5.72, 9.913, 15.981], [9.288, 0.138, 14.256], [8.348, 5.101, 11.518], [8.91, 4.668, 15.898], [5.561, 8.828, 17.908], [4.25, 2.111, 14.003], [8.725, 8.076, 14.369], [2.122, 1.164, 17.728], [10.436, 1.577, 15.956], [9.052, 8.788, 17.824], [8.809, 6.056, 17.466], [7.191, 8.482, 15.869], [0.166, 6.226, 19.337], [7.286, 7.61, 17.953], [0.19, 7.351, 15.814], [2.013, 8.828, 17.775], [5.372, 1.005, 17.521], [0.661, 1.342, 13.615], [7.356, 4.083, 13.126], [4.867, 3.812, 10.484]]}, "run_times": ["melt and quench of 2 cells with the learned potential PET-MAD, 64 runs (167 atoms): 2,199 to 8,080 s each on 4 vCPUs (AMD EPYC, Intel Xeon).", "r²SCAN relaxation in VASP, 128 runs (167 atoms): 835 to 5,429 s each on 16 vCPUs (AMD EPYC, Intel Xeon).", "HSE06 single point in VASP, 4 runs (167 atoms): 1,705 to 3,071 s each on 16 vCPUs (AMD EPYC, Intel Xeon)."]}